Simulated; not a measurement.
{"series": "On chlorides, heavier halides and chlorinated surfaces, a metal atom takes 2 acac in exchange for the surface's halide", "what_changes": "the surface", "about": "These values are gathered from the members' own records, and the series may have further members that aren't given here. A pair of members is compared in the methods that have both. The methods disagree on it if two put it in opposite orders, each by more than any stated margin, and it's otherwise too close to tell if one is within that margin. Signs are counted likewise. A percentage is null where the mean size is within the margin. Agreement between methods doesn't show that they're right.", "quantities": [{"quantity": "the energy to take up the last ligand from its acid, in eV", "methods_and_checks": ["A model of a step in thermal atomic layer etching. Materials and reagents are varied systematically, so this pair needn't be a known or workable etch. Each value is the energy of its equation's right side less the left, so a large positive one is a very unfavourable step. What isn't in square brackets is a gas. Each gas is the one written molecule, though some would condense or form dimers, as those of Al and Ga do strongly. Plane-wave PAW DFT, with no zero-point terms. Learned potentials proposed the structures, r²SCAN+rVV10 converged them, and any other method is a single point on those. RPBE has no dispersion term, so can put a state that dispersion binds, as it does a large adsorbed molecule, far too high. This sort missed our check against the temperatures at which chlorosilanes and TiCl₄ begin to etch fluoride powders, which tests only an order. Over 17 cases, the energy of an atom's whole removal from one flat face in r²SCAN+rVV10 put 28 of 38 like pairs (74%) in the measured order, where the mark was 75% and chance gives 50%. Those cases rest on seven slabs, and no other ligand or sort of surface was tested. With two or more ligands on the atom, one search alone can miss a far lower form. "], "members": [{"member": "CoCl₂(10-14)", "note": "[Co with 1 acac] + Hacac → [Co with 2 acac] + HCl. acac is acetylacetonate. HSE06-D3(BJ), RPBE and rev-vdW-DF2 are less sure here.", "r²SCAN+rVV10": 0.17, "HSE06-D3(BJ)": 0.35, "rev-vdW-DF2": 0.2, "RPBE": 1.17}, {"member": "CoCl₂(10-14) with one added CoCl₂ unit", "note": "[Co with 1 acac] + Hacac → [Co with 2 acac] + HCl. It starts from a rebuilt surface, 0.15 eV below the prepared one in r²SCAN+rVV10, in which the Co atom has moved 2.9 Å and has 4 Cl as neighbours. acac is acetylacetonate. HSE06-D3(BJ) and rev-vdW-DF2 are less sure here.", "r²SCAN+rVV10": 0.1, "HSE06-D3(BJ)": 0.12, "RPBE": 0.93}, {"member": "CuCl₂(001)", "note": "[Cu with 1 acac] + Hacac → [Cu with 2 acac] + HCl. On the surface CuC₁₀H₁₄O₄ is held as a cation, with a Bader charge of +0.8. With 2 acac, the Cu atom has moved 4.6 Å from its site, and is already partly removed. On the surface the Cu ion changes its valence. In the surface with 2 acac on its Cu atom and 2 Cl fewer, the gap has all but closed in r²SCAN+rVV10, and the methods can differ much over that. acac is acetylacetonate. By a learned potential, the surface with 2 acac on its Cu atom and 2 Cl fewer is metastable by about 0.2 eV. HSE06-D3(BJ), RPBE and rev-vdW-DF2 are less sure here. Its own record lists a doubt.", "r²SCAN+rVV10": 0.41, "HSE06-D3(BJ)": 1.4, "rev-vdW-DF2": -0.16, "RPBE": 0.28}, {"member": "FeCl₂(10-14)", "note": "[Fe with 1 acac] + Hacac → [Fe with 2 acac] + HCl. acac is acetylacetonate. HSE06-D3(BJ), RPBE and rev-vdW-DF2 are less sure here. Its own record lists a doubt.", "r²SCAN+rVV10": 0.06, "HSE06-D3(BJ)": 0.15, "rev-vdW-DF2": 0.07, "RPBE": 1.06}, {"member": "GaN(0001), with three Cl for every four top Ga atoms", "note": "[Ga with 1 acac] + Hacac → [Ga with 2 acac] + HCl. With 1 acac, 2 of the surface's own Cl have gone to new sites, and that state's energy includes this, on which the methods can differ much. With 2 acac, 2 of the surface's own Cl have gone to new sites, and that state's energy includes this, on which the methods can differ much. With 2 acac, a ligand is mainly bonded to a neighbouring Ga atom. acac is acetylacetonate. By a learned potential, the surface with 2 acac on its Ga atom and 2 Cl fewer is metastable by about 2.1 eV. Its own record lists a doubt.", "r²SCAN+rVV10": 2.33, "HSE06-D3(BJ)": 2.37, "rev-vdW-DF2": 2.09}, {"member": "LaCl₃(10-10)", "note": "[La with 1 acac] + Hacac → [La with 2 acac] + HCl. acac is acetylacetonate.", "r²SCAN+rVV10": -0.23, "HSE06-D3(BJ)": -0.17, "rev-vdW-DF2": -0.2, "RPBE": 0.41, "ωB97M-V": -0.35}, {"member": "MgCl₂(10-14)", "note": "[Mg with 1 acac] + Hacac → [Mg with 2 acac] + HCl. acac is acetylacetonate.", "r²SCAN+rVV10": -0.26, "rev-vdW-DF2": -0.2, "RPBE": 0.62, "ωB97M-V": -0.35}, {"member": "MnCl₂(10-14)", "note": "[Mn with 1 acac] + Hacac → [Mn with 2 acac] + HCl. acac is acetylacetonate.", "r²SCAN+rVV10": 0.08, "HSE06-D3(BJ)": 0.19, "rev-vdW-DF2": 0.15, "RPBE": 1.01, "ωB97M-V": 0.0}, {"member": "NiCl₂(10-14)", "note": "[Ni with 1 acac] + Hacac → [Ni with 2 acac] + HCl. acac is acetylacetonate. HSE06-D3(BJ), RPBE and rev-vdW-DF2 are less sure here.", "r²SCAN+rVV10": 0.19, "HSE06-D3(BJ)": 0.33, "rev-vdW-DF2": 0.41, "RPBE": 1.37}, {"member": "NiCl₂(10-14) with one added NiCl₂ unit", "note": "[Ni with 1 acac] + Hacac → [Ni with 2 acac] + HCl. It starts from a rebuilt surface, 0.07 eV below the prepared one in r²SCAN+rVV10, in which the Ni atom has moved 2.9 Å and has 4 Cl as neighbours. With 1 acac, the Ni atom has moved 3.9 Å from its place in the rebuilt surface. With 2 acac, a form with a ligand on a neighbouring atom may lie lower. With 2 acac, the Ni atom has moved 3.7 Å from its place in the rebuilt surface. acac is acetylacetonate. HSE06-D3(BJ) and rev-vdW-DF2 are less sure here.", "r²SCAN+rVV10": -0.21, "HSE06-D3(BJ)": -0.09, "rev-vdW-DF2": -0.02, "RPBE": 0.74, "ωB97M-V": -0.36}, {"member": "chlorinated monoclinic HfO₂(-111), with 9.2 Cl per nm²", "note": "[Hf with 1 acac] + Hacac → [Hf with 2 acac] + HCl. It starts from a rebuilt surface, 0.76 eV below the prepared one in r²SCAN+rVV10, in which the Hf atom has already come out onto the surface, 3.2 Å from its site, and has 5 Cl and 1 O as neighbours. Some O and Cl have also changed sites. With 2 acac, 1 of the surface's own O has changed site. That state's energy includes this, on which the methods can differ much. With 2 acac, the Hf atom has moved 2.2 Å from its place in the rebuilt surface. acac is acetylacetonate. Its own record lists a doubt.", "r²SCAN+rVV10": -0.21, "HSE06-D3(BJ)": -0.23, "rev-vdW-DF2": -0.1, "RPBE": 1.0, "ωB97M-V": -0.35}, {"member": "α-PdCl₂(110)", "note": "[Pd with 1 acac] + Hacac → [Pd with 2 acac] + HCl. acac is acetylacetonate. By a learned potential, the surface with 2 acac on its Pd atom and 2 Cl fewer is metastable by about 0.3 eV.", "r²SCAN+rVV10": 0.35, "HSE06-D3(BJ)": 0.62, "rev-vdW-DF2": 0.41, "RPBE": 1.59}, {"member": "δ-ZnCl₂(100)", "note": "[Zn with 1 acac] + Hacac → [Zn with 2 acac] + HCl. acac is acetylacetonate.", "r²SCAN+rVV10": 0.59, "HSE06-D3(BJ)": 0.75, "rev-vdW-DF2": 0.71, "RPBE": 1.54, "ωB97M-V": 0.49}]}, {"quantity": "the energy for the atom to leave with its ligands, in eV", "methods_and_checks": ["A model of a step in thermal atomic layer etching. Materials and reagents are varied systematically, so this pair needn't be a known or workable etch. Each value is the energy of its equation's right side less the left, so a large positive one is a very unfavourable step. What isn't in square brackets is a gas. Each gas is the one written molecule, though some would condense or form dimers, as those of Al and Ga do strongly. Plane-wave PAW DFT, with no zero-point terms. Learned potentials proposed the structures, r²SCAN+rVV10 converged them, and any other method is a single point on those. RPBE has no dispersion term, so can put a state that dispersion binds, as it does a large adsorbed molecule, far too high. This sort missed our check against the temperatures at which chlorosilanes and TiCl₄ begin to etch fluoride powders, which tests only an order. Over 17 cases, the energy of an atom's whole removal from one flat face in r²SCAN+rVV10 put 28 of 38 like pairs (74%) in the measured order, where the mark was 75% and chance gives 50%. Those cases rest on seven slabs, and no other ligand or sort of surface was tested. With two or more ligands on the atom, one search alone can miss a far lower form. "], "members": [{"member": "CoCl₂(10-14)", "note": "[Co with 2 acac] → [vacancy] + Co(acac)₂. In r²SCAN+rVV10 another spin of Co(acac)₂ lies within 0.3 eV, which the other methods didn't calculate and may prefer. HSE06-D3(BJ), RPBE and rev-vdW-DF2 are less sure here.", "r²SCAN+rVV10": 1.9, "HSE06-D3(BJ)": 1.91, "rev-vdW-DF2": 1.3, "RPBE": -1.2}, {"member": "CoCl₂(10-14) with one added CoCl₂ unit", "note": "[Co with 2 acac] → [vacancy] + Co(acac)₂. It starts from a rebuilt surface, 0.15 eV below the prepared one in r²SCAN+rVV10, in which the Co atom has moved 2.9 Å and has 4 Cl as neighbours. In r²SCAN+rVV10 another spin of Co(acac)₂ lies within 0.3 eV, which the other methods didn't calculate and may prefer. HSE06-D3(BJ) and rev-vdW-DF2 are less sure here.", "r²SCAN+rVV10": 1.52, "HSE06-D3(BJ)": 1.46, "rev-vdW-DF2": 1.24, "RPBE": -0.6}, {"member": "CuCl₂(001)", "note": "[Cu with 2 acac] → [vacancy] + Cu(acac)₂. On the surface CuC₁₀H₁₄O₄ is held as a cation, with a Bader charge of +0.8. With 2 acac, the Cu atom has moved 4.6 Å from its site, and is already partly removed. On the surface the Cu ion changes its valence. In the surface with 2 acac on its Cu atom and 2 Cl fewer, the gap has all but closed in r²SCAN+rVV10, and the methods can differ much over that. By a learned potential, the surface with 2 acac on its Cu atom and 2 Cl fewer is metastable by about 0.2 eV. HSE06-D3(BJ), RPBE and rev-vdW-DF2 are less sure here. Its own record lists a doubt.", "r²SCAN+rVV10": 1.56, "HSE06-D3(BJ)": 0.69, "rev-vdW-DF2": 1.78, "RPBE": -0.03}, {"member": "FeCl₂(10-14)", "note": "[Fe with 2 acac] → [vacancy] + Fe(acac)₂. HSE06-D3(BJ), RPBE and rev-vdW-DF2 are less sure here. Its own record lists a doubt.", "r²SCAN+rVV10": 1.71, "HSE06-D3(BJ)": 2.94, "rev-vdW-DF2": 0.76, "RPBE": -1.7}, {"member": "LaCl₃(10-10)", "note": "[La with 2 acac] → [vacancy] + LaCl(acac)₂.", "r²SCAN+rVV10": 4.57, "HSE06-D3(BJ)": 4.72, "rev-vdW-DF2": 4.1, "RPBE": 0.99, "ωB97M-V": 5.04}, {"member": "MgCl₂(10-14)", "note": "[Mg with 2 acac] → [vacancy] + Mg(acac)₂.", "r²SCAN+rVV10": 2.6, "HSE06-D3(BJ)": 2.63, "rev-vdW-DF2": 2.29, "RPBE": 0.13, "ωB97M-V": 2.76}, {"member": "MnCl₂(10-14)", "note": "[Mn with 2 acac] → [vacancy] + Mn(acac)₂.", "r²SCAN+rVV10": 2.4, "HSE06-D3(BJ)": 2.48, "rev-vdW-DF2": 1.87, "RPBE": -0.46, "ωB97M-V": 2.7}, {"member": "NiCl₂(10-14)", "note": "[Ni with 2 acac] → [vacancy] + Ni(acac)₂. In r²SCAN+rVV10 another spin of Ni(acac)₂ lies within 0.3 eV, which the other methods didn't calculate and may prefer. The Ni ion's spin changes, on which methods differ much. HSE06-D3(BJ), RPBE and rev-vdW-DF2 are less sure here.", "r²SCAN+rVV10": 2.35, "HSE06-D3(BJ)": 2.38, "rev-vdW-DF2": 1.15, "RPBE": -1.13}, {"member": "NiCl₂(10-14) with one added NiCl₂ unit", "note": "[Ni with 2 acac] → [vacancy] + Ni(acac)₂. It starts from a rebuilt surface, 0.07 eV below the prepared one in r²SCAN+rVV10, in which the Ni atom has moved 2.9 Å and has 4 Cl as neighbours. With 2 acac, a form with a ligand on a neighbouring atom may lie lower. With 2 acac, the Ni atom has moved 3.7 Å from its place in the rebuilt surface. In r²SCAN+rVV10 another spin of Ni(acac)₂ lies within 0.3 eV, which the other methods didn't calculate and may prefer. The Ni ion's spin changes, on which methods differ much. rev-vdW-DF2 is less sure here.", "r²SCAN+rVV10": 1.77, "HSE06-D3(BJ)": 1.91, "rev-vdW-DF2": 0.76, "RPBE": -0.76, "ωB97M-V": 2.15}, {"member": "chlorinated monoclinic HfO₂(-111), with 9.2 Cl per nm²", "note": "[Hf with 2 acac] → [vacancy] + HfCl₂(acac)₂. It starts from a rebuilt surface, 0.76 eV below the prepared one in r²SCAN+rVV10, in which the Hf atom has already come out onto the surface, 3.2 Å from its site, and has 5 Cl and 1 O as neighbours. Some O and Cl have also changed sites. With 2 acac, 1 of the surface's own O has changed site. That state's energy includes this, on which the methods can differ much. With 2 acac, the Hf atom has moved 2.2 Å from its place in the rebuilt surface. Around the vacancy, 1 of the surface's own O has changed site. That state's energy includes this, on which the methods can differ much. Its own record lists a doubt.", "r²SCAN+rVV10": 1.98, "HSE06-D3(BJ)": 2.32, "rev-vdW-DF2": 1.52, "RPBE": -1.36, "ωB97M-V": 2.32}, {"member": "α-PdCl₂(110)", "note": "[Pd with 2 acac] → [vacancy] + Pd(acac)₂. By a learned potential, the surface with 2 acac on its Pd atom and 2 Cl fewer is metastable by about 0.3 eV. In r²SCAN+rVV10 the vacancy can heal by 1.3 eV.", "r²SCAN+rVV10": 2.59, "HSE06-D3(BJ)": 2.72, "rev-vdW-DF2": 2.05, "RPBE": -0.8}, {"member": "δ-ZnCl₂(100)", "note": "[Zn with 2 acac] → [vacancy] + Zn(acac)₂. In r²SCAN+rVV10 the vacancy can heal by 0.8 eV.", "r²SCAN+rVV10": 1.85, "HSE06-D3(BJ)": 1.77, "rev-vdW-DF2": 1.5, "RPBE": -0.7, "ωB97M-V": 1.99}], "agreement": {"margin": 0.03, "all methods but RPBE": {"on_each_member's_sign": {"agree": 12, "disagree": 0}, "on_each_pair's_order": {"agree": 40, "disagree": 24, "too_close_to_tell": 2}}, "all methods": {"on_each_member's_sign": {"agree": 2, "disagree": 9, "too_close_to_tell": 1}, "on_each_pair's_order": {"agree": 28, "disagree": 38}}, "HSE06-D3(BJ) against r²SCAN+rVV10": {"on_each_member's_sign": {"agree": 12, "disagree": 0}, "on_each_pair's_order": {"agree": 54, "disagree": 10, "too_close_to_tell": 2}, "mean_difference": 0.0942, "mean_absolute_difference_as_percent_of_the_mean_size": 11.8, "mean_absolute_difference_in_changes_between_members_as_percent_of_their_mean_size": 54.6}, "rev-vdW-DF2 against r²SCAN+rVV10": {"on_each_member's_sign": {"agree": 12, "disagree": 0}, "on_each_pair's_order": {"agree": 50, "disagree": 13, "too_close_to_tell": 3}, "mean_difference": -0.54, "mean_absolute_difference_as_percent_of_the_mean_size": 25.8, "mean_absolute_difference_in_changes_between_members_as_percent_of_their_mean_size": 52.5}, "ωB97M-V against r²SCAN+rVV10": {"on_each_member's_sign": {"agree": 6, "disagree": 0}, "on_each_pair's_order": {"agree": 14, "disagree": 1}, "mean_difference": 0.298, "mean_absolute_difference_as_percent_of_the_mean_size": 11.8, "mean_absolute_difference_in_changes_between_members_as_percent_of_their_mean_size": 14.1}, "RPBE against r²SCAN+rVV10": {"on_each_member's_sign": {"agree": 2, "disagree": 9, "too_close_to_tell": 1}, "on_each_pair's_order": {"agree": 40, "disagree": 25, "too_close_to_tell": 1}, "mean_difference": -2.87, "mean_absolute_difference_as_percent_of_the_mean_size": 128.4, "mean_absolute_difference_in_changes_between_members_as_percent_of_their_mean_size": 88.5}}}, {"quantity": "the energy of the whole removal from this site, in eV", "methods_and_checks": ["A model of a step in thermal atomic layer etching. Materials and reagents are varied systematically, so this pair needn't be a known or workable etch. Each value is the energy of its equation's right side less the left, so a large positive one is a very unfavourable step. What isn't in square brackets is a gas. Each gas is the one written molecule, though some would condense or form dimers, as those of Al and Ga do strongly. Plane-wave PAW DFT, with no zero-point terms. Learned potentials proposed the structures, r²SCAN+rVV10 converged them, and any other method is a single point on those. RPBE has no dispersion term, so can put a state that dispersion binds, as it does a large adsorbed molecule, far too high. This sort missed our check against the temperatures at which chlorosilanes and TiCl₄ begin to etch fluoride powders, which tests only an order. Over 17 cases, the energy of an atom's whole removal from one flat face in r²SCAN+rVV10 put 28 of 38 like pairs (74%) in the measured order, where the mark was 75% and chance gives 50%. Those cases rest on seven slabs, and no other ligand or sort of surface was tested. With two or more ligands on the atom, one search alone can miss a far lower form. "], "members": [{"member": "CoCl₂(10-14)", "note": "[surface] + 2 Hacac → [vacancy] + Co(acac)₂ + 2 HCl. In r²SCAN+rVV10 another spin of Co(acac)₂ lies within 0.3 eV, which the other methods didn't calculate and may prefer. HSE06-D3(BJ), RPBE and rev-vdW-DF2 are less sure here.", "r²SCAN+rVV10": 2.27, "HSE06-D3(BJ)": 2.57, "rev-vdW-DF2": 1.77, "RPBE": 0.81, "ωB97M-V": 2.56}, {"member": "CoCl₂(10-14) with one added CoCl₂ unit", "note": "[surface] + 2 Hacac → [vacancy] + Co(acac)₂ + 2 HCl. It starts from a rebuilt surface, 0.15 eV below the prepared one in r²SCAN+rVV10, in which the Co atom has moved 2.9 Å and has 4 Cl as neighbours. In r²SCAN+rVV10 another spin of Co(acac)₂ lies within 0.3 eV, which the other methods didn't calculate and may prefer. HSE06-D3(BJ) and rev-vdW-DF2 are less sure here.", "r²SCAN+rVV10": 0.98, "HSE06-D3(BJ)": 0.93, "rev-vdW-DF2": 1.09, "RPBE": 0.3, "ωB97M-V": 0.79}, {"member": "CuCl₂(001)", "note": "[surface] + 2 Hacac → [vacancy] + Cu(acac)₂ + 2 HCl. HSE06-D3(BJ), RPBE and rev-vdW-DF2 are less sure here. Its own record lists a doubt.", "r²SCAN+rVV10": 3.1, "HSE06-D3(BJ)": 3.35, "rev-vdW-DF2": 2.69, "RPBE": 1.45}, {"member": "FeCl₂(10-14)", "note": "[surface] + 2 Hacac → [vacancy] + Fe(acac)₂ + 2 HCl. HSE06-D3(BJ), RPBE and rev-vdW-DF2 are less sure here. Its own record lists a doubt.", "r²SCAN+rVV10": 1.83, "HSE06-D3(BJ)": 3.24, "rev-vdW-DF2": 1.06, "RPBE": 0.09}, {"member": "LaCl₃(10-10)", "note": "[surface] + 2 Hacac → [vacancy] + LaCl(acac)₂ + 2 HCl.", "r²SCAN+rVV10": 4.09, "HSE06-D3(BJ)": 4.27, "rev-vdW-DF2": 3.68, "RPBE": 1.68, "ωB97M-V": 4.37}, {"member": "MgCl₂(10-14)", "note": "[surface] + 2 Hacac → [vacancy] + Mg(acac)₂ + 2 HCl.", "r²SCAN+rVV10": 2.21, "HSE06-D3(BJ)": 2.37, "rev-vdW-DF2": 2.0, "RPBE": 1.12, "ωB97M-V": 2.18}, {"member": "MnCl₂(10-14)", "note": "[surface] + 2 Hacac → [vacancy] + Mn(acac)₂ + 2 HCl.", "r²SCAN+rVV10": 2.65, "HSE06-D3(BJ)": 2.92, "rev-vdW-DF2": 2.26, "RPBE": 1.29, "ωB97M-V": 2.79}, {"member": "NiCl₂(10-14)", "note": "[surface] + 2 Hacac → [vacancy] + Ni(acac)₂ + 2 HCl. In r²SCAN+rVV10 another spin of Ni(acac)₂ lies within 0.3 eV, which the other methods didn't calculate and may prefer. The Ni ion's spin changes, on which methods differ much. RPBE and rev-vdW-DF2 are less sure here.", "r²SCAN+rVV10": 2.71, "HSE06-D3(BJ)": 3.0, "rev-vdW-DF2": 1.87, "RPBE": 1.08, "ωB97M-V": 2.96}, {"member": "NiCl₂(10-14) with one added NiCl₂ unit", "note": "[surface] + 2 Hacac → [vacancy] + Ni(acac)₂ + 2 HCl. It starts from a rebuilt surface, 0.07 eV below the prepared one in r²SCAN+rVV10, in which the Ni atom has moved 2.9 Å and has 4 Cl as neighbours. In r²SCAN+rVV10 another spin of Ni(acac)₂ lies within 0.3 eV, which the other methods didn't calculate and may prefer. The Ni ion's spin changes, on which methods differ much. RPBE and rev-vdW-DF2 are less sure here.", "r²SCAN+rVV10": 0.83, "HSE06-D3(BJ)": 1.14, "rev-vdW-DF2": 0.15, "ωB97M-V": 0.99}, {"member": "chlorinated monoclinic HfO₂(-111), with 9.2 Cl per nm²", "note": "[surface] + 2 Hacac → [vacancy] + HfCl₂(acac)₂ + 2 HCl. It starts from a rebuilt surface, 0.76 eV below the prepared one in r²SCAN+rVV10, in which the Hf atom has already come out onto the surface, 3.2 Å from its site, and has 5 Cl and 1 O as neighbours. Some O and Cl have also changed sites. Around the vacancy, 1 of the surface's own O has changed site. That state's energy includes this, on which the methods can differ much. Its own record lists a doubt.", "r²SCAN+rVV10": 1.28, "HSE06-D3(BJ)": 1.68, "rev-vdW-DF2": 1.05, "ωB97M-V": 1.33}, {"member": "α-PdCl₂(110)", "note": "[surface] + 2 Hacac → [vacancy] + Pd(acac)₂ + 2 HCl. In r²SCAN+rVV10 the vacancy can heal by 1.3 eV.", "r²SCAN+rVV10": 3.82, "HSE06-D3(BJ)": 4.39, "rev-vdW-DF2": 3.31, "RPBE": 1.53}, {"member": "δ-ZnCl₂(100)", "note": "[surface] + 2 Hacac → [vacancy] + Zn(acac)₂ + 2 HCl. In r²SCAN+rVV10 the vacancy can heal by 0.8 eV.", "r²SCAN+rVV10": 2.8, "HSE06-D3(BJ)": 2.97, "rev-vdW-DF2": 2.64, "RPBE": 1.86, "ωB97M-V": 2.71}]}, {"quantity": "the energy of the whole removal from the bulk crystal, in eV", "methods_and_checks": ["A model of a step in thermal atomic layer etching. Materials and reagents are varied systematically, so this pair needn't be a known or workable etch. Each value is the energy of its equation's right side less the left, so a large positive one is a very unfavourable step. What isn't in square brackets is a gas. Each gas is the one written molecule, though some would condense or form dimers, as those of Al and Ga do strongly. Plane-wave PAW DFT, with no zero-point terms. Learned potentials proposed the structures, r²SCAN+rVV10 converged them, and any other method is a single point on those. RPBE has no dispersion term, so can put a state that dispersion binds, as it does a large adsorbed molecule, far too high. This sort missed our check against the temperatures at which chlorosilanes and TiCl₄ begin to etch fluoride powders, which tests only an order. Over 17 cases, the energy of an atom's whole removal from one flat face in r²SCAN+rVV10 put 28 of 38 like pairs (74%) in the measured order, where the mark was 75% and chance gives 50%. Those cases rest on seven slabs, and no other ligand or sort of surface was tested. With two or more ligands on the atom, one search alone can miss a far lower form. "], "members": [{"member": "CoCl₂(10-14)", "note": "[Co's share of the crystal] + 2 Hacac → Co(acac)₂ + 2 HCl. In r²SCAN+rVV10 another spin of Co(acac)₂ lies within 0.3 eV, which the other methods didn't calculate and may prefer. It doesn't depend on the face.", "r²SCAN+rVV10": 1.73, "HSE06-D3(BJ)": 1.9, "rev-vdW-DF2": 1.54, "RPBE": 0.7, "ωB97M-V": 1.83}, {"member": "CoCl₂(10-14) with one added CoCl₂ unit", "note": "[Co's share of the crystal] + 2 Hacac → Co(acac)₂ + 2 HCl. In r²SCAN+rVV10 another spin of Co(acac)₂ lies within 0.3 eV, which the other methods didn't calculate and may prefer. It doesn't depend on the face.", "r²SCAN+rVV10": 1.73, "HSE06-D3(BJ)": 1.9, "rev-vdW-DF2": 1.54, "RPBE": 0.7, "ωB97M-V": 1.83}, {"member": "CuCl₂(001)", "note": "[Cu's share of the crystal] + 2 Hacac → Cu(acac)₂ + 2 HCl. It doesn't depend on the face. Its own record lists a doubt.", "r²SCAN+rVV10": 1.55, "HSE06-D3(BJ)": 1.75, "rev-vdW-DF2": 1.47, "RPBE": 0.73}, {"member": "FeCl₂(10-14)", "note": "[Fe's share of the crystal] + 2 Hacac → Fe(acac)₂ + 2 HCl. It doesn't depend on the face. Its own record lists a doubt.", "r²SCAN+rVV10": 1.57, "HSE06-D3(BJ)": 1.94, "rev-vdW-DF2": 1.42, "RPBE": 0.59}, {"member": "LaCl₃(10-10)", "note": "[La's share of the crystal] + 2 Hacac → LaCl(acac)₂ + 2 HCl. It doesn't depend on the face.", "r²SCAN+rVV10": 2.66, "HSE06-D3(BJ)": 2.82, "rev-vdW-DF2": 2.36, "RPBE": 0.97, "ωB97M-V": 2.73}, {"member": "MgCl₂(10-14)", "note": "[Mg's share of the crystal] + 2 Hacac → Mg(acac)₂ + 2 HCl. It doesn't depend on the face.", "r²SCAN+rVV10": 1.54, "HSE06-D3(BJ)": 1.68, "rev-vdW-DF2": 1.35, "RPBE": 0.66, "ωB97M-V": 1.48}, {"member": "MnCl₂(10-14)", "note": "[Mn's share of the crystal] + 2 Hacac → Mn(acac)₂ + 2 HCl. It doesn't depend on the face.", "r²SCAN+rVV10": 2.14, "HSE06-D3(BJ)": 2.32, "rev-vdW-DF2": 1.85, "RPBE": 1.09, "ωB97M-V": 2.17}, {"member": "NiCl₂(10-14)", "note": "[Ni's share of the crystal] + 2 Hacac → Ni(acac)₂ + 2 HCl. In r²SCAN+rVV10 another spin of Ni(acac)₂ lies within 0.3 eV, which the other methods didn't calculate and may prefer. The Ni ion's spin changes, on which methods differ much. It doesn't depend on the face.", "r²SCAN+rVV10": 1.9, "HSE06-D3(BJ)": 2.26, "rev-vdW-DF2": 1.15, "RPBE": 0.58, "ωB97M-V": 2.11}, {"member": "NiCl₂(10-14) with one added NiCl₂ unit", "note": "[Ni's share of the crystal] + 2 Hacac → Ni(acac)₂ + 2 HCl. In r²SCAN+rVV10 another spin of Ni(acac)₂ lies within 0.3 eV, which the other methods didn't calculate and may prefer. The Ni ion's spin changes, on which methods differ much. It doesn't depend on the face.", "r²SCAN+rVV10": 1.9, "HSE06-D3(BJ)": 2.26, "rev-vdW-DF2": 1.15, "RPBE": 0.58, "ωB97M-V": 2.11}, {"member": "α-PdCl₂(110)", "note": "[Pd's share of the crystal] + 2 Hacac → Pd(acac)₂ + 2 HCl. It doesn't depend on the face.", "r²SCAN+rVV10": 1.53, "HSE06-D3(BJ)": 1.85, "rev-vdW-DF2": 1.38, "RPBE": 0.63}, {"member": "δ-ZnCl₂(100)", "note": "[Zn's share of the crystal] + 2 Hacac → Zn(acac)₂ + 2 HCl. It doesn't depend on the face.", "r²SCAN+rVV10": 1.83, "HSE06-D3(BJ)": 1.97, "rev-vdW-DF2": 1.73, "RPBE": 1.13, "ωB97M-V": 1.76}], "agreement": {"margin": 0.03, "all methods but RPBE": {"on_each_member's_sign": {"agree": 11, "disagree": 0}, "on_each_pair's_order": {"agree": 29, "disagree": 20, "too_close_to_tell": 6}}, "all methods": {"on_each_member's_sign": {"agree": 11, "disagree": 0}, "on_each_pair's_order": {"agree": 23, "disagree": 25, "too_close_to_tell": 7}}, "HSE06-D3(BJ) against r²SCAN+rVV10": {"on_each_member's_sign": {"agree": 11, "disagree": 0}, "on_each_pair's_order": {"agree": 45, "disagree": 2, "too_close_to_tell": 8}, "mean_difference": 0.234, "mean_absolute_difference_as_percent_of_the_mean_size": 12.8, "mean_absolute_difference_in_changes_between_members_as_percent_of_their_mean_size": 30.0}, "rev-vdW-DF2 against r²SCAN+rVV10": {"on_each_member's_sign": {"agree": 11, "disagree": 0}, "on_each_pair's_order": {"agree": 34, "disagree": 14, "too_close_to_tell": 7}, "mean_difference": -0.285, "mean_absolute_difference_as_percent_of_the_mean_size": 15.6, "mean_absolute_difference_in_changes_between_members_as_percent_of_their_mean_size": 67.7}, "ωB97M-V against r²SCAN+rVV10": {"on_each_member's_sign": {"agree": 8, "disagree": 0}, "on_each_pair's_order": {"agree": 24, "disagree": 2, "too_close_to_tell": 2}, "mean_difference": 0.0737, "mean_absolute_difference_as_percent_of_the_mean_size": 5.5, "mean_absolute_difference_in_changes_between_members_as_percent_of_their_mean_size": 33.9}, "RPBE against r²SCAN+rVV10": {"on_each_member's_sign": {"agree": 11, "disagree": 0}, "on_each_pair's_order": {"agree": 28, "disagree": 16, "too_close_to_tell": 11}, "mean_difference": -1.07, "mean_absolute_difference_as_percent_of_the_mean_size": 58.4, "mean_absolute_difference_in_changes_between_members_as_percent_of_their_mean_size": 87.4}}}]}